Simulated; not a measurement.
{"formula": "Al2SeS2", "space_group": "I4_1md", "property": "lattice thermal conductivity", "of": {"temperature_K": 600}, "method": {"name": "the phonons' Boltzmann equation with three-phonon, four-phonon and isotope scattering, and wave-like tunnelling between branches, on forces from r²SCAN+rVV10", "program": "The DFT code, phono3py 4.13 and FourPhonon 1.3, with our own scripts for the force constants", "known_error": "In our test of r²SCAN near 300 K on 44 crystals that are bonded in three dimensions, it lay typically 13% above single crystals' measured values and 50% above polycrystals', and one in ten was off by a factor of 2."}, "notes": ["The crystal is taken as perfectly ordered, and any mixing of its elements on one kind of site, as in a solid solution, would usually lower the conductivity, and greatly if their masses differ widely.", "The conductivity is a mean over directions, for the perfect lattice as it is at 0 K, whether or not that survives to this temperature.", "The force constants were fitted to the forces in 128 randomly displaced supercells, with Born charges found by perturbation theory with r²SCAN.", "The strongest bonds set the cubic forces' share, which says little of a loosely held atom.", "The carriers' medians are weighted by the heat that each mode carries, and that of the free path needn't be the product of the other two. These medians follow whichever modes still carry the heat, so more scattering can raise them.", "Branches are counted from the lowest at each wavevector.", "The phonons' mesh has 810 wavevectors, and a listed mode's share of the heat is that of all its equivalent wavevectors together. The modes nearest Γ also stand for the longer waves that the mesh misses, so their shares, and those of the lowest frequencies, depend on the mesh. The four-phonon rates are sampled at random, so the lifetime and share of a mode that is scattered mostly that way can be far off.", "Tunnelling between branches is in the conductivity, and is left out of the shares of the heat and of the medians.", "Wavevectors q are in the reciprocal axes of the conventional cell.", "The remaining notes are on the crystal's structure and ground state.", "The gap in r²SCAN+rVV10 is typically 20 to 30% too narrow, by our tests."], "values": {"conductivity_W_per_m_K": 2.4, "conductivity_by_axis_W_per_m_K": {"a": 2.5, "b": 2.5, "c": 2.4}, "isotopically_pure_conductivity_W_per_m_K": 2.5, "conductivity_in_100_nm_grains_W_per_m_K": 1.6, "conductivity_by_axis_within_one_100_nm_grain_W_per_m_K": {"a": 1.6, "b": 1.6, "c": 1.5}, "frequency_below_which_heat_is_carried_in_100_nm_grains_cm-1": {"50%": 63, "90%": 236}, "percent_of_heat_by_the_lowest_three_branches_in_100_nm_grains": 51, "lattice_thermal_diffusivity_mm2_per_s": 1.5, "isochoric_heat_capacity_MJ_per_m3_K": 1.65, "heat_carriers": {"median_free_path_nm": 45, "median_speed_km_per_s": 2.5, "median_lifetime_ps": 19, "percent_of_heat_capacity_that_carries_half_the_heat": 0.43}, "frequency_below_which_heat_is_carried_cm-1": {"50%": 35, "90%": 206}, "percent_of_heat_by_frequency_cm-1": {"0 to 25": 16, "25 to 50": 48, "50 to 75": 8, "75 to 100": 5, "100 to 125": 4, "125 to 150": 2, "150 to 175": 3, "175 to 200": 3, "200 to 225": 4, "225 to 250": 3, "over 250": 5}, "percent_of_heat_by_branch": {"1": 19, "2": 28, "3": 22, "4": 3, "5": 5, "6": 2, "7 to 30": 22}, "modes_that_carry_the_most_heat": [{"branch": 3, "at": "q = (1/9, 0, 0)", "equivalent_wavevectors": 4, "frequency_cm-1": 29, "speed_km_per_s": 4.9, "lifetime_ps": 40, "percent_of_heat": 6.1}, {"branch": 2, "at": "q = (1/9, 0, 1/5)", "equivalent_wavevectors": 8, "frequency_cm-1": 26, "speed_km_per_s": 2.9, "lifetime_ps": 51, "percent_of_heat": 5.5}, {"branch": 2, "at": "q = (1/9, 0, 0)", "equivalent_wavevectors": 4, "frequency_cm-1": 17, "speed_km_per_s": 3.0, "lifetime_ps": 89, "percent_of_heat": 5.2}, {"branch": 3, "at": "q = (0, 0, 1/5)", "equivalent_wavevectors": 2, "frequency_cm-1": 30, "speed_km_per_s": 4.3, "lifetime_ps": 65, "percent_of_heat": 4.9}, {"branch": 3, "at": "q = (1/9, 0, 1/5)", "equivalent_wavevectors": 8, "frequency_cm-1": 38, "speed_km_per_s": 3.8, "lifetime_ps": 21, "percent_of_heat": 3.7}, {"branch": 1, "at": "q = (1/9, 0, 0)", "equivalent_wavevectors": 4, "frequency_cm-1": 12, "speed_km_per_s": 2.1, "lifetime_ps": 100, "percent_of_heat": 3.0}, {"branch": 1, "at": "q = (1/9, 1/9, 1/5)", "equivalent_wavevectors": 8, "frequency_cm-1": 27, "speed_km_per_s": 2.6, "lifetime_ps": 38, "percent_of_heat": 2.9}, {"branch": 2, "at": "q = (1/9, 1/9, 0)", "equivalent_wavevectors": 4, "frequency_cm-1": 27, "speed_km_per_s": 3.1, "lifetime_ps": 50, "percent_of_heat": 2.8}], "heat_capacity_weighted_anharmonic_linewidth_percent_of_frequency": 2.8, "cubic_forces_at_classical_thermal_displacements_percent_of_harmonic": 24, "four_phonon_percent_of_heat_carrying_phonons_scattering": 24, "tunnelling_percent_of_conductivity": 7}, "structure": {"cell": {"a": 6.825, "c": 10.322}, "sites": [["Al", "8b", 0, 0.2252, 0], ["Se", "4a", 0, 0, 0.6149], ["S", "8b", 0, 0.253, 0.219]], "relaxed_in": "r²SCAN+rVV10", "starting_structure": "a calculated one, made by putting other elements into a structure from the Materials Project or the Crystallography Open Database and relaxing it with the learned potential PET-OMat"}, "ground_state": {"method": "r²SCAN+rVV10", "program": "dft", "energy_above_hull_meV_per_atom": 20, "magnetic_order": "none"}, "notes_on_the_results": {"notes": ["The conductivity would be 33% higher without four-phonon scattering, and unchanged in the relaxation-time approximation.", "Our own correction for the longest sound waves, which phono3py's mesh samples poorly, gives 16% of the conductivity.", "The grains' walls are taken to scatter every phonon. The conductivity in grains includes 0.18 W/(m K) of tunnelling, which was calculated again with the walls' scattering added to the modes' widths. The values by axis within one grain include tunnelling.", "Tunnelling isn't calculated again for the mean values without four-phonon scattering and with one isotope of each element, but is held at 0.18 W/(m K).", "By the fitted force constants, the lowest optical mode at Γ is 67 cm⁻¹, moving the atoms mostly perpendicular to c, with 84% of its kinetic energy on Se; and the lowest mode of the waves that double the cell, at q = (1/2, 0, 1/2), is 40 cm⁻¹, moving the atoms mostly perpendicular to c, with 63% of its kinetic energy on Se, 21% on S and 17% on Al. A mode can be low because its atoms are heavy, so these shares needn't show which atom is held most loosely.", "A separate calculation of its harmonic spectrum, by frozen waves, found no imaginary mode at its own wavevectors."]}, "run_times": {"this_property": ["Drawing of randomly displaced supercells: 1 s on 4 vCPUs (AMD EPYC).", "r²SCAN+rVV10 single point, 132 runs: from 4 s (30 atoms, 9 k-points) to 17 s (50 atoms, 9 k-points) on 16 vCPUs, summing to 23 min.", "r²SCAN DFPT permittivity and Born charges with their ground state (10 atoms, 75 k-points, further k-points of its own for the field's response): 31 s on 4 vCPUs (Intel Xeon 6975P-C).", "phono3py and FourPhonon, phonon Boltzmann transport with three-phonon scattering and randomly sampled four-phonon processes, after a fit of force constants to given forces (10 atoms, 810 three-phonon q-points): 2.6 min on 16 vCPUs (AMD EPYC).", "Together these used 6.7 vCPU-hours."]}}